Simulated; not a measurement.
{"formula": "Ba3FeNb2O9", "space_group": "C2/m", "property": "phonon spectrum", "method": {"name": "harmonic phonons by finite displacements in r²SCAN+U", "program": "Our DFT code for the forces and phonopy 4.13 for the dynamical matrices, with our own scripts for the force constants, their interpolation and the sums", "known_error": "In our tests of r²SCAN, 11 of 136 crystals with a measured structure had an imaginary mode, and in 7 crystals whose lowest mode was at 20i to 73i cm⁻¹, VASP's lay within 9 cm⁻¹ of it. Those tests had phonopy's usual interpolation, and not this one, which hasn't been tested against measurement. It's least sure for the softest sound waves, which it can make too stiff or too soft, above all in layers, chains or molecules."}, "notes": ["The force constants are from frozen waves at 8 distinct wavevectors, on a superlattice that is at least 11 Å across.", "Its magnetic state has less symmetry than its space group, as has any distortion that comes with it, which can split modes, and where it makes two kinds of one named point, the softer is listed.", "The LO–TO splitting is from Born charges and ε∞ found by perturbation theory in our DFT code with PBEsol+U, on the crystal as relaxed in PBEsol+U, with a U of 3.5 eV on Fe, so the longitudinal modes and the highest frequency are less sure than the rest.", "The optical frequencies at Γ are without the shift of the longitudinal modes.", "The zone's boundary is listed only where a wave doubles the cell.", "A negative frequency is an imaginary one.", "Wavevectors q are in the reciprocal axes of the conventional cell.", "The remaining notes are on the crystal's structure and ground state.", "In our tests on oxides, the gap in r²SCAN with a U missed measured ones by 0.5 eV on average, and was about as often too wide as too narrow.", "r²SCAN+U can choose the wrong magnetic order, or give one to a crystal that really has none.", "With a U, an order of the d orbitals can distort a crystal far more than it really does."], "caution": "Some of these results are doubtful; see the notes after them.", "values": {"has_imaginary_modes": true, "most_imaginary_frequency_cm-1": -421, "most_imaginary_at": "q = (1, 0, 1/2)", "highest_frequency_cm-1": 793, "optical_frequencies_at_gamma_cm-1": [94, 96, 98, 99, 107, 109, 131, 133, 134, 147, 151, 152, 153, 163, 171, 181, 186, 214, 227, 231, 250, 255, 264, 264, 272, 289, 301, 339, 371, 388, 399, 400, 421, 423, 481, 487, 541, 565, 585, 600, 772, 784], "highest_longitudinal_frequency_at_gamma_cm-1": 785, "frequencies_at_zone_boundary_cm-1": {"q = (1, 0, 1/2)": [-421, 85, 88, 90, 91, 93, 96, 99, 101, 134, 135, 138, 159, 170, 170, 174, 174, 201, 209, 212, 218, 222, 239, 245, 254, 257, 287, 293, 317, 334, 338, 362, 368, 375, 430, 432, 438, 466, 478, 522, 586, 625, 707, 762, 774], "q = (1, 0, 0)": [-418, 80, 80, 84, 91, 94, 94, 96, 98, 112, 133, 161, 163, 168, 169, 179, 190, 192, 200, 210, 212, 231, 239, 248, 251, 264, 277, 317, 324, 340, 353, 363, 371, 377, 428, 432, 444, 472, 487, 508, 583, 612, 733, 754, 772], "q = (1/2, 1/2, 0)": [-252, 79, 84, 85, 91, 92, 93, 96, 97, 114, 139, 149, 155, 163, 179, 183, 191, 201, 205, 217, 218, 226, 226, 254, 257, 271, 282, 318, 332, 347, 356, 370, 378, 384, 434, 437, 443, 466, 481, 554, 594, 607, 728, 759, 763], "q = (0, 0, 1/2)": [-183, 61, 74, 76, 78, 95, 110, 110, 114, 115, 116, 118, 120, 140, 159, 159, 160, 179, 184, 199, 200, 225, 226, 242, 246, 282, 285, 295, 298, 348, 353, 370, 402, 404, 407, 422, 439, 475, 502, 566, 587, 602, 699, 756, 793], "q = (1/2, 1/2, 1/2)": [15, 86, 88, 90, 91, 93, 97, 100, 103, 132, 139, 163, 164, 172, 175, 181, 185, 199, 205, 219, 221, 233, 243, 251, 255, 285, 294, 300, 318, 333, 359, 368, 375, 408, 429, 432, 439, 472, 513, 530, 597, 616, 703, 758, 768]}, "dispersion_cm-1": {"(ζ, 0, 0)": {"ζ = 0": [0, 0, 0, 94, 96, 98, 99, 107, 109, 132, 133, 144, 147, 152, 153, 157, 163, 171, 181, 213, 227, 230, 242, 255, 263, 263, 272, 289, 301, 339, 371, 388, 399, 400, 408, 421, 423, 487, 510, 543, 565, 585, 703, 772, 784], "ζ = 1/2*": [-224, 53, 64, 89, 92, 95, 97, 101, 105, 106, 139, 140, 147, 151, 172, 176, 181, 183, 194, 202, 219, 221, 231, 250, 253, 268, 270, 278, 322, 322, 357, 365, 389, 393, 419, 426, 434, 487, 492, 523, 587, 589, 717, 762, 782], "ζ = 1": [-418, 80, 80, 84, 91, 94, 94, 96, 98, 112, 133, 161, 163, 168, 169, 179, 190, 192, 200, 210, 212, 231, 239, 248, 251, 264, 277, 317, 324, 340, 353, 363, 371, 377, 428, 432, 444, 472, 487, 508, 583, 612, 733, 754, 772]}, "(0, ζ, 0)": {"ζ = 0": [0, 0, 0, 94, 96, 98, 99, 107, 109, 131, 134, 141, 151, 152, 153, 161, 163, 171, 186, 214, 223, 231, 250, 251, 255, 263, 272, 289, 301, 339, 371, 388, 399, 400, 410, 421, 423, 481, 518, 541, 565, 600, 696, 772, 784], "ζ = 1/2*": [-146, 78, 86, 90, 90, 92, 96, 98, 101, 115, 145, 152, 159, 165, 167, 185, 195, 198, 203, 216, 220, 228, 247, 253, 258, 271, 302, 303, 321, 335, 355, 374, 374, 389, 431, 437, 442, 473, 481, 558, 561, 608, 738, 760, 764], "ζ = 1": [-418, 80, 80, 84, 91, 94, 94, 96, 98, 112, 133, 161, 163, 168, 169, 179, 190, 192, 200, 210, 212, 231, 239, 248, 251, 264, 277, 317, 324, 340, 353, 363, 371, 377, 428, 432, 444, 472, 487, 508, 583, 612, 733, 754, 772]}, "(0, 0, ζ)": {"ζ = 0": [0, 0, 0, 94, 98, 99, 100, 107, 109, 132, 133, 147, 149, 151, 152, 153, 163, 171, 181, 188, 227, 228, 250, 252, 255, 263, 263, 272, 289, 339, 371, 388, 399, 400, 412, 423, 424, 482, 487, 565, 585, 599, 682, 772, 785], "ζ = 1/4*": [-100, 38, 71, 72, 88, 94, 99, 109, 112, 114, 127, 130, 135, 136, 148, 149, 161, 184, 197, 197, 218, 219, 228, 246, 251, 264, 278, 289, 294, 346, 360, 380, 402, 404, 409, 417, 435, 478, 495, 566, 586, 600, 690, 764, 790], "ζ = 1/2": [-183, 61, 74, 76, 78, 95, 110, 110, 114, 115, 116, 118, 120, 140, 159, 159, 160, 179, 184, 199, 200, 225, 226, 242, 246, 282, 285, 295, 298, 348, 353, 370, 402, 404, 407, 422, 439, 475, 502, 566, 587, 602, 699, 756, 793]}}, "density_of_states": {"bin_width_cm-1": 40, "percent_of_modes": [0, 3, 16, 9, 10, 10, 8, 5, 6, 6, 7, 3, 3, 2, 3, 2, 0, 1, 3, 3], "percent_imaginary": 1.8}, "mean_frequency_cm-1": null, "zero_point_energy_meV_per_atom": null, "vibrational_entropy_J_per_K_mol_atoms": null, "isochoric_heat_capacity_J_per_K_mol_atoms": null}, "structure": {"cell": {"a": 10.094, "b": 5.762, "c": 7.151, "beta": 90.28}, "sites": [["Ba", "2a", 0, 0, 0], ["Ba", "4i", 0.3346, 0, 0.6649], ["Fe", "2c", 0, 0, 0.5], ["Nb", "4i", 0.3333, 0, 0.176], ["O", "2b", 0, 0.5, 0], ["O", "4e", 0.25, 0.25, 0], ["O", "4i", 0.1746, 0, 0.3222], ["O", "8j", 0.0858, 0.2569, 0.6774]], "relaxed_in": "r²SCAN+U (U = 2.5 eV on Fe)", "starting_structure": "a calculated one, made by putting other elements into a structure from the Materials Project or the Crystallography Open Database and relaxing it with the learned potential PET-OMat"}, "ground_state": {"method": "r²SCAN+U", "program": "our DFT code", "energy_above_hull_meV_per_atom": 0, "magnetic_order": "antiferromagnetic"}, "notes_on_the_results": {"notes": ["For the interpolation, each force constant, apart from the dipoles' part, which is summed by Ewald's method, is shared among its pair's periodic images, with weights that fall as the seventh power of their distance, and the shares are then adjusted to meet Born and Huang's conditions of rotational invariance and zero stress. That leaves the modes at the superlattice's own wavevectors as they were calculated.", "There are imaginary modes at 5 of the 8 wavevectors that were calculated. The lowest calculated mode is 421i cm⁻¹ at q = (1, 0, 1/2). It has 98% of its kinetic energy on O. O moves furthest. So the crystal, as calculated, would distort at 0 K.", "The sums over the modes don't count as values, since they need every mode to be real. With every imaginary mode, which is 1.8% of all, taken as a real one of the same size, the sums over the zone give a mean frequency of 292 cm⁻¹, a zero-point energy of 54.4 meV per atom, and at 298 K an entropy of 24.1 and a heat capacity of 20.6 J/(K·mol of atoms). The lowest gap in the spectrum runs from 453 to 465 cm⁻¹.", "In a magnet with a gap, an imaginary mode of over half the spectrum's highest frequency may mean that the electrons' calculated state is itself unstable, or nearly so, to another order of charges or orbitals. Its size may then be far off, and it needn't show that the real crystal distorts.", "The forces are those of its calculated antiferromagnetic order at 0 K.", "Its d or f orbitals are ordered, and how its modes split depends on which of their states the search found.", "The dispersion's lines are in the reciprocal axes of the conventional cell, and run from Γ up to the wave that doubles the primitive cell. A point with * is interpolated, which is least sure for the lowest branches, and can make a real mode imaginary, or an imaginary one real. At ζ = 0 the longitudinal modes have their shift for that direction. The moments make some equivalent directions unlike. Each line is only one of those, and its indices don't say which.", "The remaining notes are on the crystal's structure and ground state.", "The crystal's structure is within 0.1 Å of space group P-3m1.", "The crystal's relaxation began in space group P-3m1 with 15 atoms in the primitive cell, and didn't keep that symmetry.", "The lowest calculated mixture of competing phases rests on the fitted energy of Fe, with which that metal's compounds are usually off by 0.1 eV for each of its atoms, and seldom by over 0.3. Alloys and other metal-rich compounds of Fe are left out in r²SCAN+U, and one of them might lower the mixture."]}, "run_times": {"this_property": ["Our DFT code, r²SCAN+U single point, 232 runs (spin-polarised): from 36 s (30 atoms, 72 k-points) to 3.5 min (60 atoms, 36 k-points) on 16 vCPUs (AMD EPYC), summing to 7.8 h.", "Our DFT code, PBEsol+U single point, 2 runs (30 atoms, 24 k-points, spin-polarised): 13 to 14 s each on 16 vCPUs (AMD EPYC).", "Our DFT code, PBEsol+U search for the lowest filling of the orbitals (30 atoms, 8 k-points, spin-polarised, light settings): 70 s on 4 vCPUs (AMD EPYC).", "Our DFT code, PBEsol+U relaxation, 2 runs (30 atoms, spin-polarised): 41 s (96 k-points, 2 steps) and 2.0 min (24 k-points, 20 steps) on 16 vCPUs (AMD EPYC).", "Our DFT code, PBEsol+U single point with band energies, 2 runs (30 atoms, 96 k-points, spin-polarised): 43 s (bands at 51 k-points) and 57 s (bands at 107 k-points) on 16 vCPUs (AMD EPYC).", "Our DFT code, PBEsol+U DFPT permittivity and Born charges with their ground state (30 atoms, 60 k-points, further k-points of its own for the field's response, spin-polarised): 5.3 min on 16 vCPUs (AMD EPYC).", "phonopy, phonon spectrum and thermal properties from given force constants (15 atoms): 6 s on 4 vCPUs (AMD EPYC).", "phonopy, phonon spectrum and thermal properties from given force constants (15 atoms): 56 s on 1 vCPU (Intel Xeon).", "phonopy, phonon density of states from given force constants (15 atoms): 19 s on 1 vCPU (Intel Xeon).", "phonopy, phonon dispersion from given force constants (15 atoms): 1 s on 1 vCPU (Intel Xeon).", "Together these used 128 vCPU-hours."]}}